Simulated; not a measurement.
{"series": "Films of CuZn (space group Pm-3m) with diffuse faces", "what_changes": "the face and the current's direction", "about": "These values are gathered from the members' own records, and the series may have further members that aren't given here. A pair of members is compared in the methods that have both. The methods disagree on it if two put it in opposite orders, each by more than any stated margin, and it's otherwise too close to tell if one is within that margin. Signs are counted likewise. A percentage is null where the mean size is within the margin. Agreement between methods doesn't show that they're right.", "quantities": [{"quantity": "the resistivity at 10 nm and 295 K, in µΩ cm", "methods_and_checks": ["Plane-wave PAW DFT, on perfect crystals, each at its functional's own 0 K lattice. Each film or square line is a flawless single crystal at 295 K, with the bulk's bands, and with walls that are assumed to scatter every electron diffusely. Grain boundaries, liners, surface states and confinement are left out, so the narrowest widths only show that model's limit. It's solved in the relaxation-time approximation, in which each state takes the transport time of the nearest patch of the Fermi surface in the bulk's full Boltzmann solution for scattering by phonons. A mean is over 192 evenly spread orientations, as for long grains in series. This model passed its lab check on elemental metals' films. With diffuse faces the main method differed from 16 measured rises in resistivity of thin single-crystal films, of 6 elemental metals and nearly all from one laboratory, by 39% on average (12 too low), where our limit for passing is 50%, and gave about half of the one magnet's. It differed from 12 less certain values by a factor of 1.5 on average. An earlier study of this model missed a stricter limit on more films. Lines are unchecked. No compound has a firm check. The indices count a conventional cell whose a, b and c are 2.92, 2.92 and 2.92 Å."], "members": [{"member": "(001), with the current along [100]", "r²SCAN": 7.42, "PBEsol": 7.81, "RPBE": 8.88}, {"member": "(001), with the current at right angles to [100]", "r²SCAN": 7.42, "PBEsol": 7.81, "RPBE": 8.88}, {"member": "(110), with the current along [001]", "r²SCAN": 6.21, "PBEsol": 6.56, "RPBE": 7.52}, {"member": "(110), with the current at right angles to [001]", "r²SCAN": 6.83, "PBEsol": 7.03, "RPBE": 8.01}, {"member": "(111), with the current along [10-1]", "r²SCAN": 7.98, "PBEsol": 8.16, "RPBE": 9.18}, {"member": "(111), with the current at right angles to [10-1]", "r²SCAN": 7.98, "PBEsol": 8.16, "RPBE": 9.18}], "agreement": {"margin": 0.07, "all methods": {"on_each_member's_sign": {"agree": 6, "disagree": 0}, "on_each_pair's_order": {"agree": 13, "disagree": 0, "too_close_to_tell": 2}}, "PBEsol against r²SCAN": {"on_each_member's_sign": {"agree": 6, "disagree": 0}, "on_each_pair's_order": {"agree": 13, "disagree": 0, "too_close_to_tell": 2}, "mean_difference": 0.282, "mean_absolute_difference_as_percent_of_the_mean_size": 3.9, "mean_absolute_difference_in_changes_between_members_as_percent_of_their_mean_size": 14.9}, "RPBE against r²SCAN": {"on_each_member's_sign": {"agree": 6, "disagree": 0}, "on_each_pair's_order": {"agree": 13, "disagree": 0, "too_close_to_tell": 2}, "mean_difference": 1.3, "mean_absolute_difference_as_percent_of_the_mean_size": 17.8, "mean_absolute_difference_in_changes_between_members_as_percent_of_their_mean_size": 18.6}}}]}